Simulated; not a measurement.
{"step": "CH3C(CH)C(CH2)(CH3)O* → CH3C(C)C(CH2)(CH3)O* + H*", "face": "Ru(0001)", "about": "Part of a network of reactions for the thermal atomic layer deposition of Ru on itself. The slab was cut from the crystal at rev-vdW-DF2's lattice (a = 2.711, c = 4.276 Å), and is 6.4 Å thick, with its lowest 50% of atoms held. In rev-vdW-DF2's tests of this slab with Cl, CO and an adatom, a finer k-mesh than the energies' moved an energy of adsorption by up to 0.01 eV (0.5%), a wider cell (where the site was the same) by 0.01 eV (0.6%), and more held layers by 0.07 eV (3.3%), where the percentages are of those energies' mean size.", "method": "Plane-wave PAW DFT in our DFT code. rev-vdW-DF2 made the structures and vibrations, from starts that learned potentials proposed, and r²SCAN+rVV10, optB88-vdW and RPBE are single points on those structures. optB88-vdW is close kin to rev-vdW-DF2, so their agreement shows little, and RPBE has no dispersion, so it binds large fragments too weakly. A star marks what is adsorbed. Each fragment is alone in its cell on a clean face, where a film that grows is crowded and rough. Energies are electronic, with no zero-point energy unless they say so. The slab is Ru64, with its lowest 32 atoms held, in a cell of 1.02 nm² by 25 Å, with a dipole correction. Its k-mesh is 2×2 shifted for structures and 3×3 shifted for energies, which are extrapolated from a Gaussian smearing of 0.2 eV. Each energy had a search for lower electronic states. rev-vdW-DF2's also tested for a magnet, and the other methods have spin only where it found one. Wavenumbers are with the slab held still, so by the reduced mass the stretch of a bond to one of its atoms is too low, by up to about half where that atom is much the lighter. Reactants and products are each at their lowest found, and apart, from runs that aren't among those timed here. Atoms count as bonded within 1.22 times the sum of their covalent radii plus 0.1 Å, and hollows of different stacking aren't told apart.", "search": "The learned potential PET-MAD began 18 scans and 40 guesses with the bonds half made, and refined the lowest, which it also tried at 24 other places. Another learned potential climbed from 32 copies of the lowest tops. DFT tried 4 of the lowest paths, and a lower one may exist. Moves between sites and conformers are taken to be faster than the step. One calculator jumped between all these structures, which is the likely cause of any warning on its trajectory's energy.", "known_errors": ["Against 15 barriers of small molecules on Ru, Rh, Ir and NiAl, derived from measurements (three are those of functionals that match molecular beams, one of them RPBE), the mean absolute error was 0.41 eV (46% of the mean size) in rev-vdW-DF2, 0.50 (55%) in r²SCAN+rVV10, 0.35 (39%) in optB88-vdW and 0.16 (18%) in RPBE. On average rev-vdW-DF2 put the 7 from the gas 0.56 eV (77%) too low, the 5 splittings on the surface 0.29 eV (31%) too low and the 3 recombinations 0.28 eV (22%) too high. In rev-vdW-DF2, 29 differences between them of over 0.2 eV (0.87 on average) were 58% off, and 86% had the right sign. So rev-vdW-DF2 missed our pass mark (0.2 eV and 25%, with differences under 50% off and 85% right in sign). RPBE met it. Trends between faces are barely tested. No measured case had a halogen, a precursor or a large ligand, or was on Mo or a silicide.", "A random 162 steps were searched again on PET-MAD alone, about three times as hard and from another seed. In rev-vdW-DF2 its top was over 0.1 eV lower (about 14% of a typical barrier) in 24, and that much higher in 11. Only 10 of the lower ones were converged saddles that lead to the products, and those were at most 0.5 eV lower.", "As a test of the program alone, VASP made r²SCAN+rVV10 single points on the same structures for 1099 steps of smaller fragments without spin. Its barriers differed from our DFT code's by a mean 0.004 eV (0.6% of their mean size), and by at most 0.03."], "outcome": "The top is a saddle that was converged on DFT's forces, with a negative curvature along its mode. DFT relaxations from its two sides gave the structures before and after it. Those could stop at 0.05 eV/Å, so either may be a shelf and no true minimum.", "top_above_the_reactants_eV": {"rev-vdW-DF2": 0.1, "r²SCAN+rVV10": 0.09, "optB88-vdW": 0.11, "RPBE": 0.1, "range": "0.02 eV, of values near zero (0.02 eV without RPBE)"}, "reaction_energy_eV": {"rev-vdW-DF2": -0.55, "r²SCAN+rVV10": -0.59, "optB88-vdW": -0.53, "RPBE": -0.55, "range": "0.06 eV, 11% of their mean size (0.06 eV without RPBE)", "signs": "agree"}, "rates": {"about": "By transition-state theory, at kT/h over the highest in free energy of the top and the two sides, with no tunnelling, diffusion or count of equivalent paths. Where two fragments meet, a constant is per site, and is to be multiplied by both coverages. The adsorbate's atoms vibrate harmonically on a rigid slab, with imaginary modes and those under 50 cm⁻¹ raised to that, which understates the entropy of what is loosely bound.", "°C": [200, 300, 400], "forward": {"rev-vdW-DF2_zero_point_change_to_the_top_eV": -0.09, "rev-vdW-DF2_prefactor_over_the_top_at_300_°C_per_s": "1.1e+13", "log10_rate_constant_per_s": {"rev-vdW-DF2": [12.9, 13.0, 13.1], "r²SCAN+rVV10": [13.0, 13.1, 13.1], "optB88-vdW": [12.8, 12.9, 13.0], "RPBE": [12.9, 13.0, 13.1], "range": [0.2, 0.2, 0.1], "range_without_RPBE": [0.2, 0.2, 0.1]}}, "backward": {"rev-vdW-DF2_zero_point_change_to_the_top_eV": -0.02, "rev-vdW-DF2_prefactor_over_the_top_at_300_°C_per_s": "1.1e+13", "log10_rate_constant_per_s": {"rev-vdW-DF2": [6.3, 7.5, 8.4], "r²SCAN+rVV10": [5.9, 7.2, 8.1], "optB88-vdW": [6.3, 7.5, 8.4], "RPBE": [6.3, 7.5, 8.4], "range": [0.4, 0.3, 0.3], "range_without_RPBE": [0.4, 0.3, 0.3]}}}, "in_rev-vdW-DF2": {"apart": {"CH3C(CH)C(CH2)(CH3)O*": "C to 3 Ru; H to 1 Ru; C to 1 Ru; C to 2 Ru; O to 2 Ru", "CH3C(C)C(CH2)(CH3)O*": "C to 3 Ru; C to 1 Ru; C to 2 Ru; O to 2 Ru", "H*": "H to 3 Ru"}, "along_the_path": {"before": {"eV_against_the_top_on_the_structures_mesh": -0.12, "parting_C1–H2_Å": 1.19, "bonded": "C to 3 Ru; H to 1 Ru; C to 1 Ru; C to 2 Ru; O to 2 Ru"}, "top": {"eV_against_the_top_on_the_structures_mesh": 0.0, "parting_C1–H2_Å": 1.52, "bonded": "C to 3 Ru; H to 1 Ru; C to 1 Ru; C to 2 Ru; O to 2 Ru"}, "after": {"eV_against_the_top_on_the_structures_mesh": -0.63, "parting_C1–H2_Å": 3.06, "bonded": "C to 3 Ru; H to 3 Ru; C to 1 Ru; C to 2 Ru; O to 2 Ru"}}, "at_the_top": {"bonds_to_the_slab_Å": {"C1–Ru(s)": [2.0, 2.02, 2.11], "H2–Ru(s)": [1.68], "C3–Ru(s)": [2.25], "C9–Ru(s)": [2.16, 2.53], "O16–Ru(s)": [2.07, 2.12]}, "own_bonds_Å": {"C1–C3": 1.43, "C3–C4": 1.51, "C3–C8": 1.53, "C8–C9": 1.54, "C8–C12": 1.52, "C8–O16": 1.5}, "bader_charge_e": -1.15, "bader_charges_e": {"C1": -0.43, "C3": -0.08, "C4": 0.03, "C8": 0.4, "C9": -0.24, "C12": 0.03, "O16": -0.91}, "work_function_eV": {"clean": 5.3, "with_it": 4.3}, "d_band_centre_of_the_bonded_atoms_when_clean_eV": -1.46, "largest_move_of_a_slab_atom_Å": 0.15, "wavenumbers_cm-1": "766i 97 137 144 213 228 258 275 284 312 340 431 448 465 504 523 543 581 616 663 694 756 880 960 997 999 1008 1081 1096 1119 1207 1320 1332 1344 1354 1412 1421 1433 1437 1807 2671 2910 2941 2957 2971 2995 3018 3024", "structure_Å": "C1 0.00 0.00 1.32; H2 1.24 -0.78 1.76; C3 -1.10 -0.28 2.18; C4 -1.08 -1.42 3.18; H5 -0.46 -2.25 2.81; H6 -2.10 -1.81 3.36; H7 -0.67 -1.09 4.15; C8 -2.00 0.91 2.50; C9 -3.44 0.68 1.99; H10 -4.18 1.29 2.53; H11 -3.74 -0.40 2.12; C12 -1.91 1.41 3.93; H13 -0.86 1.62 4.19; H14 -2.31 0.67 4.63; H15 -2.49 2.34 4.03; O16 -1.54 2.03 1.62; Ru(s) -1.45 -0.80 0.02; Ru(s) 1.34 -0.80 0.07; Ru(s) -0.07 1.65 0.14; Ru(s) -4.14 -0.76 0.04; Ru(s) -2.88 1.57 0.11"}}, "run_times": ["a search for a fragment's poses with the learned potential PET-MAD (80 atoms): 229 s on 16 vCPUs (AMD EPYC).", "a search for a step's saddles with the learned potential PET-MAD (80 atoms): 476 s on 16 vCPUs (AMD EPYC).", "rev-vdW-DF2 search for a saddle and its ends in our DFT code, with the learned potential PET-MAD choosing the steps, 2 runs (80 atoms): 280 to 748 s each on 16 vCPUs (AMD EPYC).", "rev-vdW-DF2 relaxation of a slab in our DFT code (64 atoms): 29 s on 16 vCPUs (AMD EPYC).", "rev-vdW-DF2 single point on a slab in our DFT code, with a search for lower electronic states, 3 runs (64 to 80 atoms): 18 to 333 s each on 16 vCPUs (AMD EPYC).", "r²SCAN+rVV10 single point on a slab in our DFT code, with a search for lower electronic states, 2 runs (64 to 80 atoms): 115 to 149 s each on 16 vCPUs (AMD EPYC).", "optB88-vdW single point on a slab in our DFT code, with a search for lower electronic states, 2 runs (64 to 80 atoms): 35 to 64 s each on 16 vCPUs (AMD EPYC).", "RPBE single point on a slab in our DFT code, with a search for lower electronic states, 2 runs (64 to 80 atoms): 31 to 44 s each on 16 vCPUs (AMD EPYC).", "searches for saddles and their ends with a learned potential, and not DFT (80 atoms): 17 s on one shared H100.", "rev-vdW-DF2 force constants of an adsorbate by finite differences in our DFT code, 3 runs (80 atoms): 404 to 465 s each on 16 vCPUs (AMD EPYC)."]}